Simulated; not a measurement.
{"formula": "GdTaO4", "space_group": "I4_1/a", "property": "Mössbauer parameters", "of": {"nucleus": "155Gd"}, "method": {"name": "r²SCAN", "program": "dft", "known_error": "In our tests its isomer shifts missed 17 measured ones by 0.02 mm/s on average, of a range of 0.7."}, "notes": ["The parameters are for atoms at rest. Velocities are for the γ ray of 86.5 keV. The coupling is eQVzz, for the ground level's tabulated quadrupole moment Q of +1270 mb (Stone, IAEA, INDC(NDS)-0833, 2021).", "The isomer shift is against a source in SmPd₃, from the density at the nucleus by a straight line that is fitted to the measured shifts of 17 sites. Thirteen of those sites are in closely related silicides, and none is in an oxide. In our tests on three metals, Vzz was 0.4 to 1.6 times the measured one.", "Spin–orbit coupling is left out, which can move the gradients at and beside Gd and Ta. In our tests it moved some heavy elements' by next to nothing, and Bi's in Bi₂Se₃ by over half.", "The gradients are those of the magnetic state, whose order, uneven filling of the orbitals or slight distortion can give a site a gradient or an asymmetry that the structure's symmetry forbids.", "The remaining notes are on the crystal's structure and ground state.", "In a wide-gap oxide of Ti, V, Nb, Ta, Mo or W, the gap in r²SCAN is typically 0 to 15% below the measured edge of absorption, by our tests.", "r²SCAN can choose the wrong magnetic order, or give one to a crystal that really has none."], "values": {"sites": {"Gd": {"isomer_shift_mm_per_s": 0.56, "quadrupole_coupling_mm_per_s": -1.88, "Vzz_1e21_V_per_m2": -4.28, "asymmetry": 0, "Vzz_axis": "along c"}}}, "structure": {"origin_choice": 2, "cell": {"a": 5.25, "c": 11.115}, "sites": [["Gd", "4a", 0, 0.25, 0.125], ["Ta", "4b", 0, 0.25, 0.625], ["O", "16f", 0.175, 0.0033, 0.7146]], "relaxed_in": "r²SCAN", "starting_structure": "a guess, made by putting other elements into another crystal's structure, and relaxing or resizing it with learned potentials"}, "ground_state": {"method": "r²SCAN", "program": "dft", "energy_above_hull_meV_per_atom": 16, "magnetic_order": "antiferromagnetic"}, "notes_on_the_results": {"notes": ["No hyperfine field is given, since in our tests at Eu and Gd its contact part was 3 to 8 times the whole measured field.", "The remaining notes are on the crystal's structure and ground state.", "The crystal lies 16 meV per atom above another structure of this formula, one from the Materials Project in space group P2/c."]}, "run_times": {"this_property": ["r²SCAN single point with electric field gradients (12 atoms, 245 k-points, spin-polarised): 48 s on 4 vCPUs (AMD EPYC)."]}}